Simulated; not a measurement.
{"formula": "Na3Ca2PuO6", "space_group": "C2/m", "property": "magnetic ground state among collinear orders", "method": {"name": "r²SCAN", "program": "dft", "known_error": "On compounds of Ce, Yb and the actinides in our tests, it told rightly whether a magnet has a net moment or is an antiferromagnet in 29 of 41, and gave moments to 30 of 43 that have no magnetic order."}, "notes": ["The moments are spins alone, and a site's is that within a sphere whose radius is about 0.4 of its atom's shortest bond.", "The values with spin–orbit coupling rest on a further run, with no atom moved and the spins started along c. All the others leave it out. A small change in an actinide's spin doesn't show that the coupling matters little.", "A partly filled 5f shell has several states in r²SCAN, and a calculation can end in one that is up to 0.1 eV per atom above the lowest, with another gap and another ranking of the magnetic orders.", "The moments on plutonium are the spins alone, without the orbital moment, which opposes the spin and is usually as large or larger. The real moments on plutonium, and their order, may be quite different, or they may vanish.", "The fillings of the 5f orbitals in these states weren't compared, so some of the difference between them may not be a coupling of the spins.", "r²SCAN puts the filled 5f levels of plutonium too high and the empty ones too low, so the real gap may be much wider than r²SCAN's, as it was by 1.5 to 2 eV in our tests of three dioxides."], "caution": "Some of these results are doubtful; see the notes after them.", "structure": {"cell": {"a": 5.885, "b": 10.193, "c": 5.815, "beta": 109.89}, "sites": [["Na", "2a", 0, 0, 0], ["Na", "4g", 0, 0.3323, 0], ["Ca", "4h", 0, 0.1669, 0.5], ["Pu", "2d", 0, 0.5, 0.5], ["O", "4i", 0.2652, 0, 0.7122], ["O", "8j", 0.2265, 0.346, 0.718]], "relaxed_in": "r²SCAN", "starting_structure": "a calculated one from the Alexandria database"}, "values": {"magnetic_order": "antiferromagnetic", "kind_of_order_is_decided_in_this_method": true, "net_moment_μB_per_formula_unit": 0.0, "site_moments_μB": {"Pu": [2.75, -2.75]}, "with_spin_orbit": {"sizes_of_spin_moments_μB": {"Pu": 2.56}}, "without_it_on_the_same_k_points": {"sizes_of_spin_moments_μB": {"Pu": 2.75}}, "list_of_orders": [{"order": "the ground state's order (spins opposed in all of the Pu–Pu pairs at 5.81 Å, 2/3 at 5.88 Å and none at 6.72 Å)", "energy_meV_per_magnetic_atom": -77}, {"order": "spins opposed in none of the Pu–Pu pairs at 5.81 Å, 2/3 at 5.88 Å and all at 6.72 Å", "energy_meV_per_magnetic_atom": -77}, {"order": "parallel spins", "energy_meV_per_magnetic_atom": 0}, {"order": "spins opposed in none of the Pu–Pu pairs at 5.81 Å, 2/3 at 5.88 Å and none at 6.72 Å", "energy_meV_per_magnetic_atom": 0.4}]}, "ground_state": {"method": "r²SCAN", "program": "dft", "energy_above_hull_meV_per_atom": 0}, "notes_on_the_results": {"notes": ["By their coarse meshes of k-points, the list's energies can be several meV off.", "Spins are opposed in all of the Pu–Pu pairs at 5.81 Å and in 2/3 at 5.88 Å. The spins form alternating (1 1 −1) layers, 4.3 Å apart.", "This is the lowest state found from seven collinear starts. The list's distances and energies, per Pu, are from rougher runs with fewer k-points, on the structure relaxed from parallel spins. With the two compared states relaxed and with the full k-points, this state lies 78 meV per Pu below parallel spins. The list leaves out further states, from +0.4 up."]}}